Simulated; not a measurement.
{"material": "amorphous Si₅₁Li₃₄Ge₁₅ oxide", "nominal_atomic_percent": {"Ge": 6.02, "Li": 13.65, "O": 59.84, "Si": 20.48}, "how_its_cells_were_made": "The learned potential PET-MAD-S 1.6 cooled 6 melts of about 102 atoms (starting temperature 4000 to 4400 K) at 110 to 120 K/ps, with its pressure corrected to DFT's, to 45% of their starting temperature, and then to 300 K in a few ps. VASP, in r²SCAN+rVV10 without spin, then relaxed each glass's atoms and volume at 0 K. Springs kept the hot anions from pairing. So fast a quench leaves more disorder than a real glass has, and the composition may really crystallise or unmix.", "cells": 6, "density": {"method": "The volume that VASP's r²SCAN+rVV10 gave after the learned potential's quench.", "known_error": "It was 4% from the measured density (root mean square) in 45 oxide glasses and dense films.", "g_per_cm3": 2.73}, "thermal_conductivity": {"method": "Calculated by the harmonic theory of Allen and Feldman, in r²SCAN+rVV10 without spin, by our plane-wave PAW DFT code. That relaxed each cell's atoms again at its volume, to 0.003 eV/Å, and found its force constants by perturbation theory, at 500 eV and Γ. They were interpolated to 4×4×4 wavevectors, with the long-ranged forces of the Born charges. A mode's diffusivity sums its couplings to the others by the heat flux, and we gave that sum's delta function a Gaussian's standard deviation of 1.4 meV, which is four spacings of the lower half of the modes. The modes have Bose–Einstein statistics, and the structure is frozen at every temperature. Anharmonicity, the long free paths of sound waves, any electrons' heat and a film's interfaces are left out.", "known_error": "It usually reads low, and it failed its check on films. For about 55 bulk oxide glasses at room temperature, it gave a median 0.8 of the measured value, and 0.65 to 1.1 for eight in ten. About a quarter of those were measured as diffusivities, which we multiplied by our own heat capacities. For 19 oxide and nitride films the median was 0.8 too, but that range was 0.5 to 1.6, and it predicted the changes between one laboratory's films no better than assuming none. In–Zn and In–Ga–Zn oxides read 0.45 to 0.75, and no oxide of Hf or Zr could be checked. Other temperatures are nearly unchecked, and the cold values can be much lower still, as Si₃N₄'s was at 100 K.", "numerical_tests": "In tests on three to fourteen oxide cells each, other k-points, a higher cutoff or HSE06 moved the value at 300 K by under 2%. Twice the atoms moved Al₂O₃'s by 2%, and SiO₂'s by −1 ± 8%. VASP's force constants, with our own sum, agreed within 3% in two cells.", "at_300_k_w_per_m_k": 0.891, "its_standard_error_over_the_cells": 0.02, "by_cell_at_300_k_w_per_m_k": {"1": 0.919, "2": 0.957, "3": 0.905, "4": 0.847, "5": 0.849, "6": 0.87}, "thermal_diffusivity_at_300_k_mm2_per_s": 0.421, "by_temperature_w_per_m_k": {"100 K": 0.445, "150 K": 0.622, "200 K": 0.743, "250 K": 0.829, "300 K": 0.891, "400 K": 0.975, "500 K": 1.03, "600 K": 1.06}}, "minimum_thermal_conductivity": {"method": "Cahill and Pohl's formula, for comparison, with the speeds of sound from Voigt's averages of VASP's r²SCAN+rVV10 elastic constants. For those a learned potential proposed how the ions follow a strain.", "known_error": "For about 75 oxides and nitrides, the value at 300 K was a median 1.0 times the measured one, and 0.7 to 1.6 for eight in ten. Such cells' Young's moduli average about a fifth under the measured ones, so the speeds are probably a tenth low.", "longitudinal_and_transverse_speeds_km_per_s": [5.65, 3.23], "at_300_k_w_per_m_k": 1.1, "at_high_temperature_w_per_m_k": 1.2}, "thermodynamics": {"method": "Our harmonic sums over the same r²SCAN+rVV10 modes of our DFT code, at constant volume.", "known_error": "They weren't checked against measurements. They leave out anharmonicity, expansion, the glass transition and the configurational entropy.", "heat_capacity_j_per_g_k": {"100 K": 0.281, "150 K": 0.445, "200 K": 0.58, "250 K": 0.689, "300 K": 0.777, "400 K": 0.904, "500 K": 0.988, "600 K": 1.04}, "vibrational_entropy_at_300_k_j_per_k_and_mole_of_atoms": 15.4, "zero_point_energy_mev_per_atom": 92.7}, "vibrations": {"method": "Our sums over the same harmonic r²SCAN+rVV10 modes and Allen–Feldman diffusivities of our DFT code, with the cells pooled. A participation ratio is 1 where all atoms share a mode's energy equally.", "known_error": "They weren't checked against measurements. In four cells of various glasses, VASP's wavenumbers agreed within about 5 cm⁻¹ (root mean square). So small a cell describes the lowest band poorly, and overstates a localised mode's participation ratio.", "columns": ["per cent of the modes", "their mean diffusivity in mm²/s", "per cent of the conductivity at 300 K", "their mean participation ratio at Γ", "per cent of the infrared intensity at Γ, by the Born charges of every cell"], "by_wavenumber_per_cm": {"0 to 100": [5.9, 0.826, 17.7, 0.42, 0.3], "100 to 200": [13.3, 0.587, 27.6, 0.43, 1.6], "200 to 300": [14.0, 0.465, 21.3, 0.42, 4.4], "300 to 400": [14.0, 0.358, 14.8, 0.43, 7.6], "400 to 500": [12.1, 0.296, 9.2, 0.41, 11.1], "500 to 600": [8.4, 0.229, 4.2, 0.29, 6.8], "600 to 700": [6.3, 0.171, 1.9, 0.23, 5.3], "700 to 800": [5.2, 0.144, 1.0, 0.19, 5.8], "800 to 900": [3.9, 0.091, 0.4, 0.1, 9.4], "900 to 1000": [5.2, 0.123, 0.5, 0.11, 17.1], "1000 to 1100": [7.0, 0.199, 0.9, 0.18, 20.1], "1100 to 1200": [4.2, 0.259, 0.5, 0.13, 9.8], "1200 to 1300": [0.5, 0.121, 0.0, 0.03, 0.7]}}, "dielectric_response": {"method": "Perturbation theory in r²SCAN+rVV10 by our DFT code, on a shifted 2×2×2 mesh, with the ions' part from the harmonic modes at Γ. One soft mode can dominate that part in a cell, so these are medians over every cell.", "known_error": "These weren't themselves checked against measurements. In 356 oxide cells both constants were a median 2% above those of a method in VASP, whose static constant erred by about 25% against measured oxides. That one was 1.6 to 1.8 times too high for five of nine films with much La or Zr, and only 0.4 to 0.6 of the four highest measured constants, those of Nb₂O₅, SrTa₂O₆, LaLuO₃ and a bismuth borate.", "electronic_dielectric_constant": 2.46, "static_dielectric_constant": 6.14, "mean_born_charges_e": {"Ge": 3.27, "Li": 1.06, "O": -1.66, "Si": 3.18}}, "run_times": ["r²SCAN+rVV10 relaxation, perturbation theory with a field and Allen–Feldman sums in our DFT code, 6 runs (102 atoms): 382 to 480 s each on 16 vCPUs (AMD EPYC)."]}